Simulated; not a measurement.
{"formula": "BaLaCuO2(BO3)", "space_group": "P4bm", "property": "shifts of the vibrations at Γ with pressure", "method": {"name": "harmonic modes at Γ, from force constants by displacements in r²SCAN, in cells with 2% less and more volume, with the shape and atoms relaxed, in the same magnetic order", "program": "The DFT code, with our own scripts for the modes and their slopes", "known_error": "We haven't tested a magnet's slopes against measurement, but in 14 insulators without moments, half of 62 measured slopes, all under 10 cm⁻¹ per GPa, were met within 0.4."}, "notes": ["A Grüneisen parameter is −d ln ν/d ln V, and a slope is that times the frequency over the bulk modulus, both at zero pressure and 0 K.", "In our tests, two codes' Grüneisen parameters differed by up to 0.15 for lines above 170 cm⁻¹, and mostly by up to 0.4 for those from 90 to 150, and none under 90 was compared. For a line near 90 cm⁻¹ that pressure softens fast, they were −5.9 and −4.4.", "Polar modes are taken at their transverse frequencies.", "The remaining notes are on the crystal's structure and ground state.", "r²SCAN can choose the wrong magnetic order, or give one to a crystal that really has none."], "caution": "The crystal's structure or ground state is in some doubt; see the notes after the results.", "structure": {"cell": {"a": 5.564, "c": 7.543}, "sites": [["Ba", "2a", 0, 0, 0], ["La", "2a", 0, 0, 0.4951], ["Cu", "2b", 0.5, 0, 0.2656], ["B", "2b", 0.5, 0, 0.7666], ["O", "2b", 0.5, 0, 0.9502], ["O", "4c", 0.1541, 0.6541, 0.6791], ["O", "4c", 0.2519, 0.7519, 0.284]], "relaxed_in": "r²SCAN", "starting_structure": "a measured one from the Crystallography Open Database"}, "values": {"highest_mode_slope_cm-1_per_GPa": 4.5, "highest_mode_gruneisen_parameter": 0.42, "least_gruneisen_parameter_of_modes_from_50_cm-1": -0.06, "modes": [{"frequency_cm-1": 68, "symmetry": "A2", "allowed_in": "neither Raman nor infrared", "gruneisen_parameter": 4.0, "slope_cm-1_per_GPa": 2.4, "kinetic_energy_and_motion": "Ba 78%, La 21%"}, {"frequency_cm-1": 70, "symmetry": "E", "allowed_in": "Raman and infrared", "gruneisen_parameter": 3.5, "slope_cm-1_per_GPa": 2.2, "kinetic_energy_and_motion": "Ba 44%, O 37%, La 18%"}, {"frequency_cm-1": 92, "symmetry": "E", "allowed_in": "Raman and infrared", "gruneisen_parameter": 1.4, "slope_cm-1_per_GPa": 1.1, "kinetic_energy_and_motion": "Ba 52%, O 29%"}, {"frequency_cm-1": 119, "symmetry": "E", "allowed_in": "Raman and infrared", "gruneisen_parameter": 1.1, "slope_cm-1_per_GPa": 1.1, "kinetic_energy_and_motion": "Ba 54%, O 36%"}, {"frequency_cm-1": 120, "symmetry": "A1", "allowed_in": "Raman and infrared", "gruneisen_parameter": 3.0, "slope_cm-1_per_GPa": 3.1, "kinetic_energy_and_motion": "Ba 59%, Cu 19%, O 19%"}, {"frequency_cm-1": 137, "symmetry": "A2", "allowed_in": "neither Raman nor infrared", "gruneisen_parameter": 1.8, "slope_cm-1_per_GPa": 2.2, "kinetic_energy_and_motion": "La 79%, Ba 21%"}, {"frequency_cm-1": 150, "symmetry": "E", "allowed_in": "Raman and infrared", "gruneisen_parameter": 1.1, "slope_cm-1_per_GPa": 1.5, "kinetic_energy_and_motion": "La 53%, Cu 29%, O 16%"}, {"frequency_cm-1": 153, "symmetry": "E", "allowed_in": "Raman and infrared", "gruneisen_parameter": 1.3, "slope_cm-1_per_GPa": 1.7, "kinetic_energy_and_motion": "La 59%, Cu 26%"}, {"frequency_cm-1": 159, "symmetry": "B2", "allowed_in": "Raman", "gruneisen_parameter": 2.6, "slope_cm-1_per_GPa": 3.6, "kinetic_energy_and_motion": "Cu 67%, O 29%"}, {"frequency_cm-1": 160, "symmetry": "A1", "allowed_in": "Raman and infrared", "gruneisen_parameter": 2.6, "slope_cm-1_per_GPa": 3.6, "kinetic_energy_and_motion": "Cu 62%, O 25%"}, {"frequency_cm-1": 173, "symmetry": "B1", "allowed_in": "Raman", "gruneisen_parameter": 3.57, "slope_cm-1_per_GPa": 5.4, "kinetic_energy_and_motion": "O 100%"}, {"frequency_cm-1": 181, "symmetry": "B2", "allowed_in": "Raman", "gruneisen_parameter": 1.06, "slope_cm-1_per_GPa": 1.7, "kinetic_energy_and_motion": "O 59%, Cu 32%; shifts BO₃ groups"}, {"frequency_cm-1": 196, "symmetry": "E", "allowed_in": "Raman and infrared", "gruneisen_parameter": 2.38, "slope_cm-1_per_GPa": 4.1, "kinetic_energy_and_motion": "O 81%"}, {"frequency_cm-1": 204, "symmetry": "E", "allowed_in": "Raman and infrared", "gruneisen_parameter": 2.36, "slope_cm-1_per_GPa": 4.2, "kinetic_energy_and_motion": "O 76%"}, {"frequency_cm-1": 223, "symmetry": "B1", "allowed_in": "Raman", "gruneisen_parameter": 2.58, "slope_cm-1_per_GPa": 5.0, "kinetic_energy_and_motion": "O 100%; turns BO₃ groups"}, {"frequency_cm-1": 225, "symmetry": "A1", "allowed_in": "Raman and infrared", "gruneisen_parameter": 1.07, "slope_cm-1_per_GPa": 2.1, "kinetic_energy_and_motion": "La 58%, O 29%"}, {"frequency_cm-1": 257, "symmetry": "E", "allowed_in": "Raman and infrared", "gruneisen_parameter": 1.64, "slope_cm-1_per_GPa": 3.7, "kinetic_energy_and_motion": "O 94%"}, {"frequency_cm-1": 263, "symmetry": "B2", "allowed_in": "Raman", "gruneisen_parameter": 1.64, "slope_cm-1_per_GPa": 3.8, "kinetic_energy_and_motion": "O 98%"}, {"frequency_cm-1": 276, "symmetry": "E", "allowed_in": "Raman and infrared", "gruneisen_parameter": 1.26, "slope_cm-1_per_GPa": 3.0, "kinetic_energy_and_motion": "Cu 70%, O 22%"}, {"frequency_cm-1": 280, "symmetry": "E", "allowed_in": "Raman and infrared", "gruneisen_parameter": 1.59, "slope_cm-1_per_GPa": 3.9, "kinetic_energy_and_motion": "O 68%, Cu 18%"}, {"frequency_cm-1": 335, "symmetry": "E", "allowed_in": "Raman and infrared", "gruneisen_parameter": 1.39, "slope_cm-1_per_GPa": 4.1, "kinetic_energy_and_motion": "O 84%, Cu 15%"}, {"frequency_cm-1": 348, "symmetry": "A2", "allowed_in": "neither Raman nor infrared", "gruneisen_parameter": 1.06, "slope_cm-1_per_GPa": 3.2, "kinetic_energy_and_motion": "O 100%; turns BO₃ groups"}, {"frequency_cm-1": 362, "symmetry": "A1", "allowed_in": "Raman and infrared", "gruneisen_parameter": 2.08, "slope_cm-1_per_GPa": 6.6, "kinetic_energy_and_motion": "O 98%; stretches Cu–O"}, {"frequency_cm-1": 382, "symmetry": "A1", "allowed_in": "Raman and infrared", "gruneisen_parameter": 1.16, "slope_cm-1_per_GPa": 3.9, "kinetic_energy_and_motion": "O 94%"}, {"frequency_cm-1": 475, "symmetry": "A2", "allowed_in": "neither Raman nor infrared", "gruneisen_parameter": 1.01, "slope_cm-1_per_GPa": 4.2, "kinetic_energy_and_motion": "O 100%"}, {"frequency_cm-1": 516, "symmetry": "E", "allowed_in": "Raman and infrared", "gruneisen_parameter": 1.73, "slope_cm-1_per_GPa": 7.8, "kinetic_energy_and_motion": "O 89%; stretches Cu–O"}, {"frequency_cm-1": 528, "symmetry": "B2", "allowed_in": "Raman", "gruneisen_parameter": 0.83, "slope_cm-1_per_GPa": 3.8, "kinetic_energy_and_motion": "O 96%; stretches Cu–O"}, {"frequency_cm-1": 551, "symmetry": "A1", "allowed_in": "Raman and infrared", "gruneisen_parameter": 0.19, "slope_cm-1_per_GPa": 0.9, "kinetic_energy_and_motion": "O 91%; bends BO₃ groups"}, {"frequency_cm-1": 562, "symmetry": "B2", "allowed_in": "Raman", "gruneisen_parameter": 0.7, "slope_cm-1_per_GPa": 3.5, "kinetic_energy_and_motion": "O 93%; bends BO₃ groups"}, {"frequency_cm-1": 588, "symmetry": "E", "allowed_in": "Raman and infrared", "gruneisen_parameter": 0.42, "slope_cm-1_per_GPa": 2.2, "kinetic_energy_and_motion": "O 90%; bends BO₃ groups"}, {"frequency_cm-1": 725, "symmetry": "E", "allowed_in": "Raman and infrared", "gruneisen_parameter": -0.06, "slope_cm-1_per_GPa": -0.4, "kinetic_energy_and_motion": "B 79%, O 21%; bends BO₃ groups"}, {"frequency_cm-1": 914, "symmetry": "A1", "allowed_in": "Raman and infrared", "gruneisen_parameter": 0.46, "slope_cm-1_per_GPa": 3.7, "kinetic_energy_and_motion": "O 100%; stretches B–O symmetrically"}, {"frequency_cm-1": 919, "symmetry": "B2", "allowed_in": "Raman", "gruneisen_parameter": 0.47, "slope_cm-1_per_GPa": 3.8, "kinetic_energy_and_motion": "O 100%; stretches B–O symmetrically"}, {"frequency_cm-1": 1200, "symmetry": "B2", "allowed_in": "Raman", "gruneisen_parameter": 0.48, "slope_cm-1_per_GPa": 5.1, "kinetic_energy_and_motion": "B 74%, O 26%; stretches B–O antisymmetrically"}, {"frequency_cm-1": 1238, "symmetry": "E", "allowed_in": "Raman and infrared", "gruneisen_parameter": 0.5, "slope_cm-1_per_GPa": 5.4, "kinetic_energy_and_motion": "B 75%, O 25%; stretches B–O antisymmetrically"}, {"frequency_cm-1": 1244, "symmetry": "A1", "allowed_in": "Raman and infrared", "gruneisen_parameter": 0.42, "slope_cm-1_per_GPa": 4.5, "kinetic_energy_and_motion": "B 74%, O 26%; stretches B–O antisymmetrically"}], "bulk_modulus_GPa": 114, "percent_change_of_axes_for_1_percent_of_volume": {"a": 0.24, "c": 0.52}}, "ground_state": {"method": "r²SCAN", "program": "dft", "energy_above_hull_meV_per_atom": 0, "magnetic_order": "antiferromagnetic"}, "notes_on_the_results": {"notes": ["A separate calculation of its harmonic spectrum, by frozen waves, found no imaginary mode at its own wavevectors.", "The remaining notes are on the crystal's structure and ground state.", "Without a U, the gap in r²SCAN of a compound with moments on an open d shell can be several times too narrow."]}, "run_times": {"this_property": ["r²SCAN relaxation in a fixed cell, 5 runs (18 atoms, 245 k-points, spin-polarised): from 37 s (2 steps) to 77 s (6 steps) on 16 vCPUs (AMD EPYC), summing to 4.6 min.", "r²SCAN finite-difference Γ-point phonons with their ground state, 3 runs (18 atoms, 96 k-points, spin-polarised): 4.8 to 5.9 min each on 16 vCPUs (AMD EPYC), summing to 16 min.", "Together these used 5.6 vCPU-hours."]}}